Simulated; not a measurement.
{"formula": "Ta4NiSi", "space_group": "P4/mcc", "property": "plasma frequency and Fermi velocity", "method": {"name": "r²SCAN", "program": "The DFT code and BoltzTraP2 26.3.1", "known_error": "In our tests on 28 metals, its plasma frequencies missed the measured ones by 13% in the median and were mostly too high, most of all in the magnets Fe and FeSn, at 1.7 and 2.6 times the measured."}, "notes": ["BoltzTraP2 interpolated the bands from 273 irreducible k-points. The sums over the Fermi surface are at 300 K, without spin–orbit coupling. The plasma frequency is Drude's, unscreened. All electrons are taken to have one mean free path λ, which isn't calculated. Correlations that make electrons heavier are left out."], "caution": "The crystal's structure or ground state is in some doubt; see the notes after the results.", "structure": {"cell": {"a": 6.214, "c": 4.899}, "sites": [["Ta", "8m", 0.1542, 0.3347, 0], ["Ni", "2a", 0, 0, 0.25], ["Si", "2c", 0.5, 0.5, 0.25]], "relaxed_in": "r²SCAN", "starting_structure": "a calculated one, made by putting other elements into a structure from the Materials Project or the Crystallography Open Database and relaxing it with the learned potential PET-OMat"}, "values": {"plasma_frequency_eV": 2.42, "rms_fermi_velocity_1e5_m_per_s": 2.23, "resistivity_times_mean_free_path_1e-16_ohm_m2": 21.0, "lowest_plasma_frequency_eV": 2.02, "highest_plasma_frequency_eV": 3.07, "resistivity_times_mean_free_path_along_best_axis_1e-16_ohm_m2": 14.4, "resistivity_times_mean_free_path_along_worst_axis_1e-16_ohm_m2": 27.2}, "ground_state": {"method": "r²SCAN", "program": "dft", "energy_above_hull_meV_per_atom": 53, "magnetic_order": "none"}, "notes_on_the_results": {"notes": ["The plasma frequency is 2.02 eV in the ab plane and 3.07 along c, with a root mean square of 2.42. On their own k-mesh, these sums have 0.71 states per eV and atom at the Fermi level.", "The resistivity times λ is 27.2 × 10⁻¹⁶ Ω m² in the ab plane and 14.4 along c, with a harmonic mean of 21.0.", "The remaining notes are on the crystal's structure and ground state.", "The crystal lies 53 meV per atom above another structure of this formula, one from OQMD in space group I422."]}, "run_times": {"this_property": ["r²SCAN single point with band energies (12 atoms, 250 k-points, bands at 54 k-points): 18 s on 4 vCPUs (AMD EPYC).", "r²SCAN single point with band energies, 4 runs (12 atoms, 250 k-points): from 10 s (bands at 120 k-points) to 20 s (bands at 320 k-points) on 16 vCPUs (AMD EPYC), summing to 60 s.", "BoltzTraP2, band interpolation and Boltzmann transport, 3 runs (12 atoms, 8 bands): from 4 s (54 irreducible k-points) to 4 s (273 irreducible k-points) on 4 vCPUs (AMD EPYC), summing to 12 s.", "Together these used 18 vCPU-minutes."]}}